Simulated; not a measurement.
{"formula": "ScNiAuIn", "space_group": "F-43m", "property": "orbital make-up of the electronic states", "method": {"name": "r²SCAN, with Löwdin's projections of the states", "program": "our DFT code", "known_error": "In our tests on 61 crystals, our DFT code and VASP agreed within 0.05 eV on a centre and 1 point on a share nine times in ten, but another choice of orbitals often changes a share by 10 to 60% of itself, and typically moves a centre by 0.1 eV, or by 0.3 for an early metal's d and 0.7 for a metal's p."}, "notes": ["Our DFT code projects the states on free atoms' orbitals, made orthogonal by Löwdin's method, and our own script averages over energy, so counts and shares are approximate.", "A shell's centre is the mean energy of the middle 80% of its filled states, over all its element's atoms, and its marks are the means around their 10% and 90% points. Its count includes its share of the bonds, so a formally empty shell has one too.", "Energies are from the Fermi level, and states are counted down to −12 eV, or −17 for Sc 3d, In 5s and In 5p. A shell may have gaps between its marks, so its centre is a mean and needn't be a level. Weight in a distant band can pull a mark far out, and the centre too.", "Densities of states are of both spins, and are converged to about 5%, except beside narrow peaks and in dips. Those at the Fermi level are averaged over about 0.1 eV, so beside a steep edge they take in its tail.", "The rest of the states lies in shells that aren't named, such as most elements' outer s, or in no orbital, as between the atoms. Most metals' empty p shells aren't projected on, so their neighbours' counts and shares take in part of that weight.", "The d shell of Sc is wide enough to take in part of the neighbours' states, so its weight in the filled states and at the Fermi level can be too high.", "These states are calculated without spin–orbit coupling, which would split Au 5d and In 5p."], "structure": {"cell": {"a": 6.503}, "sites": [["Sc", "4a", 0, 0, 0], ["Ni", "4c", 0.25, 0.25, 0.25], ["Au", "4d", 0.75, 0.75, 0.75], ["In", "4b", 0.5, 0.5, 0.5]], "relaxed_in": "r²SCAN", "starting_structure": "a calculated one from the Alexandria database"}, "values": {"filled_shells": {"Sc 3d": {"electrons_per_atom": 1.9, "centre_eV": -2.45, "lower_mark_eV": -6.1, "upper_mark_eV": -0.3}, "Ni 3d": {"electrons_per_atom": 9.0, "centre_eV": -1.49, "lower_mark_eV": -2.3, "upper_mark_eV": -0.7}, "Au 5d": {"electrons_per_atom": 9.5, "centre_eV": -5.49, "lower_mark_eV": -6.2, "upper_mark_eV": -4.3}, "In 5s": {"electrons_per_atom": 1.3, "centre_eV": -6.56, "lower_mark_eV": -8.7, "upper_mark_eV": -2.4}, "In 5p": {"electrons_per_atom": 2.7, "centre_eV": -3.37, "lower_mark_eV": -6.4, "upper_mark_eV": -0.7}}, "states_at_the_fermi_level_per_eV_per_atom": 0.55, "mean_states_per_eV_per_atom_in_ranges_from_the_fermi_level": {"−1.5 to 0 eV": 1.13, "−0.3 to 0 eV": 0.56, "0 to 0.3 eV": 0.57, "0 to 1.5 eV": 0.4}, "shares_at_the_fermi_level_percent": {"Sc 3d": 32, "Ni 3d": 31, "In 5p": 19, "Au 5d": 5, "In 5s": 2, "the rest": 11}, "states_at_the_fermi_level_per_eV_per_atom_of_its_element": {"Sc 3d": 0.71, "Ni 3d": 0.69, "Au 5d": 0.11, "In 5s": 0.039, "In 5p": 0.42}}, "ground_state": {"method": "r²SCAN", "program": "our DFT code", "energy_above_hull_meV_per_atom": 101, "magnetic_order": "none"}, "notes_on_the_results": {"notes": ["Within 1.5 eV of the Fermi level the density of states, per eV and atom and averaged over about 0.1 eV, is highest (4.93) at the lower end of that range. Within 1.5 eV of the Fermi level it is lowest (0.25) at +0.95 eV."]}, "run_times": {"this_property": ["Our DFT code, r²SCAN single point with density of states (4 atoms, 10×10×10 k-mesh, 18×18×18 k-mesh for the density of states): 26 s on 4 vCPUs (AMD EPYC)."]}}